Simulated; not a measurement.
{"formula": "Y2Si2O7", "space_group": "C2/m", "property": "core-level binding energy in X-ray photoemission", "of": {"line": "Y 3d5/2"}, "method": {"name": "HSE06 without the valence electrons' spin–orbit coupling, with a core electron taken out of one atom in a supercell of 55 atoms, and the valence electrons relaxed (ΔSCF)", "program": "dft", "known_error": "In our tests without moments, this calculation in HSE06 put 15 measured lines of elements past Ti too low by 0.4 to 2.8 eV, so only differences between one element's crystals should be set against measurements."}, "notes": ["The hole leaves the supercell charged. The DFT code adds 0.76 eV for its periodic images, with the electrons' permittivity of 2.9 to 3.1 that it gives in r²SCAN.", "Counted from the valence band's top, an energy tells as much of that top as of the atom's charge, and a spectrum that is counted from the Fermi level would lie higher.", "The energies are the calculation's own, with no measured line to set their scale. In the supercell, the DFT code's search for a lower state of the electrons was off. Satellites, vibrations and surfaces are left out.", "The remaining notes are on the crystal's structure and ground state.", "The gap in r²SCAN is typically 20 to 30% too narrow, by our tests."], "structure": {"cell": {"a": 6.884, "b": 8.992, "c": 4.732, "beta": 101.8}, "sites": [["Y", "4g", 0, 0.3065, 0], ["Si", "4i", 0.2179, 0, 0.4128], ["O", "2c", 0, 0, 0.5], ["O", "4i", 0.3798, 0, 0.7144], ["O", "8j", 0.2357, 0.1489, 0.2224]], "relaxed_in": "r²SCAN", "starting_structure": "a measured one from the Crystallography Open Database"}, "values": {"binding_energy_from_the_valence_band_top_eV": 153.53, "counted_from": "the valence band's top"}, "ground_state": {"method": "r²SCAN", "program": "dft", "energy_above_hull_meV_per_atom": 0, "magnetic_order": "none"}, "notes_on_the_results": {"notes": ["The same calculation in plain r²SCAN gives 155.60 eV. Part of that difference is the core's own, and alike in all of the element's crystals."]}, "run_times": {"this_property": ["HSE06 single point (11 atoms, 30 k-points): 7 s on 16 vCPUs (AMD EPYC).", "r²SCAN DFPT permittivity and Born charges with their ground state (11 atoms, 75 k-points, 75-point k-mesh for the density and further k-points of its own for the field's response): 7 s on 16 vCPUs (AMD EPYC).", "pydefect, image-charge correction: 2 s on 4 vCPUs (AMD EPYC).", "HSE06 ΔSCF core-level binding energy from a ground state and a spin-polarised core-hole run (55 atoms, 6 k-points): 8.6 min on 16 vCPUs (AMD EPYC).", "r²SCAN single point (11 atoms, 30 k-points): 6 s on 4 vCPUs (AMD EPYC).", "r²SCAN ΔSCF core-level binding energy from a ground state and a spin-polarised core-hole run (55 atoms, 6 k-points): 39 s on 16 vCPUs (AMD EPYC).", "Together these used 2.5 vCPU-hours."]}}